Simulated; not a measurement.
{"subject": "A step of wet etching: the Si–N bond of SiF₃–N(SiH₃)₂, attacked in water by HF₂⁻, with 2 further water molecules", "context": "The cluster is a free molecule that stands for one site of silicon nitride, with no lattice to hold it. The etchant is met in buffered and dilute HF. Clusters and etchants are crossed systematically, so this needn't be a workable etch, and one step's rate isn't a film's etch rate.", "cluster_smiles": "F[Si:1](F)(F)[N:2]([SiH3])[SiH3]", "etchant_smiles": "[F-:3].F", "numbered_atoms": "1 is the centre, 2 leaves it, and 3 or an atom like it attacks. Protons on N, O, S and halogens are free to move, so the names are of the starting forms.", "total_charge": -1, "method": {"search": "A learned potential (OrbMol-v2), with a correction for the solvent that we fitted to DFT, searched at random for the complexes, intermediates and saddles, with protons passing directly or by way of the other molecules. It kept only paths on which the named etchant breaks the named bond, though a water may bind the centre too, and which leave the cluster's other bonds whole. So an attack by another of the molecules, on another bond or on a capping group may be faster. Most of that search ran on a quicker network that we taught to copy the potential, which then refined the lowest. All structures are closed shells, so no path by way of radicals, or of the solid's own electrons and holes, was searched.", "structures_and_vibrations": "B3LYP-D4 in PySCF, in a C-PCM continuum of water with SMD's radii (but at least 2 Å for metals), then converged the lowest candidates, followed each saddle downhill to both its ends by relaxations in short steps, and gave the vibrations, by differences of its forces. Its basis is def2-SVP on H to F, and def2-TZVP on heavier atoms without the main groups' f functions, with diffuse functions on N, chalcogens and halogens. Every structure, vibration and energy here is from DFT or beyond. ", "energies": "Final energies are single points by PySCF, in the def2-TZVPD basis with density fitting, in SMD's continuum of water at 25 °C, with SMD18's radii for Br and I and at least 2 Å for each metal. Elements past Kr have def2's scalar-relativistic core potentials, and there is no other relativity, no spin–orbit coupling and no counterpoise correction. The second continuum is C-PCM, with 1.2 times the van der Waals radii (1.32 Å for H, and at least 2.4 Å for metals) and no surface tensions. The values in a vacuum are on the same structures. There most ions with two or more negative charges don't bind their last electrons, which only the basis holds in. CCSD(T) is a composite estimate of its basis limit in a vacuum, with ωB97M-V's solvation energy added: Hartree–Fock in quadruple zeta, MP2's correlation extrapolated from triple and quadruple zeta (both by PySCF), and Psi4's DLPNO-CCSD(T) less its local MP2 in triple zeta, with its normal cut-offs, but for a tight one on pairs and looser ones on triples. The bases are jun-cc-pV(n+d)Z for H, B to F and Al to Cl, cc-pwCVnZ for the d block, and aug-cc-pwCVnZ less its highest diffuse shell for the heavier p block, with core potentials from Cu on. The d block's outer cores and the heavier p block's d shells are correlated, and other cores are frozen. On 14 small reactions of ours, the local approximation was 0.014 eV (0.6% of their mean size) from canonical CCSD(T) on average, and at most 0.04 eV (3%), and bound every complex a little too weakly.", "charges_and_bond_orders": "Charges, Wiberg's bond orders (both in intrinsic atomic orbitals) and frontier levels are ωB97M-V's in SMD. Atoms are numbered by their lines in that point's own structure, and angles are in degrees.", "free_energies": "A free energy adds to each method's energy the zero-point and thermal terms of a rigid rotor and harmonic oscillator, with Grimme's free-rotor entropy for soft modes, at 1 mol/L. Each state is the lowest arrangement that was found for it, with no symmetry number or entropy of conformers, so values are for one bond. Changes of conformer and of hydrogen bonds, the moves of protons away from an intermediate's centre or within the reactants' and products' complexes, and a metal's uptake of water are all taken to be fast.", "barriers_and_rates": "The barrier is the largest rise in free energy along the path, from the separate reactants, their complex, or any intermediate that is reached before that rise's top. B3LYP-D4, with estimated thermal terms, judges which minima off the path are so reached. But where such a minimum seemed deep enough to raise the barrier, and its way in lay within about 30 kJ/mol of that top, ωB97M-V at 25 °C settles it for all methods. Every method's barrier is along the path that is lowest by ωB97M-V, which needn't be its own lowest. Rates are Eyring's, with no tunnelling or recrossing. The continuum is that of pure water at 25 °C at every temperature, which is a rough stand-in for a hot or concentrated bath, and its own entropy is counted in the energy. Bringing molecules together costs a gas's entropy here, so a barrier from the separate reactants probably grows too fast with temperature, by roughly 15 kJ/mol in 100 K, and these rates give no reliable activation energy."}, "known_errors": "These calculations missed their check against measurements, in every method. On 31 measured rates of molecules in water, ωB97M-V's barriers are 13 kJ/mol (17%) off on average, which is over a hundredfold in rate. It orders 49 of 53 clearly different pairs of molecules' rates rightly, but its differences are about as far off as the measured ones are large. Against 19 etch rates of Si, Ge and their compounds, each taken as one site's barrier, it's 27 kJ/mol (30%) off, and orders only 16 of 21 clear pairs rightly, so it doesn't predict selectivities. Its 22 activation energies are 30 kJ/mol (51%) too low on average. No molecule tested an oxidation, fluoride's attack on Si, or any bond of Si or Ge but Si–O, and nothing tested HfO₂, ZrO₂, a low-k film or any III–V compound but AlN. For Si–N bonds, ωB97M-V's barriers are 38 kJ/mol (40%) too low on average against six etch rates of silicon nitride, and they wrongly make it faster than silica in dilute HF. In our own tests, three new searches in place of the one, with an earlier and less thorough way of following them up, moved 102 barriers by 4 kJ/mol (6%) on average, 13 of them by over 10, and by at most 26. Converging and vibrating the structures again in a triple-zeta basis on every atom moved 21 smaller cases' barriers by 1.2 kJ/mol (1.4%) on average, and by at most 4. The forces leave out the grid's response. Adding it, on a finer grid, moved 34 structures' free energies by 0.3 kJ/mol on average (0.4% of a typical barrier), and by at most 3.", "separate_reactants": {"about": "The zero of every level is the cluster alone at 1 mol/L, and the etchant together with its waters at 1 mol/L, each in the continuum. The etchant's waters are arranged as in a further search, for forms with fewer hydrogen bonds, whose softer vibrations lower the free energy. ", "cluster": {"centre": "Si2", "centre's_charge": 2.08, "centre's_neighbours": [{"atoms": "Si2–N5", "group": "N(Si)(Si), which leaves", "length_ang": 1.675, "bond_order": 0.83, "charge": -1.36, "hydrogen_bonds_accepted": 0}, {"atoms": "Si2–F1", "group": "F", "length_ang": 1.591, "bond_order": 0.66, "charge": -0.56, "hydrogen_bonds_accepted": 0, "angle_from_the_leaving_atom": 114}, {"atoms": "Si2–F3", "group": "F", "length_ang": 1.592, "bond_order": 0.65, "charge": -0.56, "hydrogen_bonds_accepted": 0, "angle_from_the_leaving_atom": 110}, {"atoms": "Si2–F4", "group": "F", "length_ang": 1.592, "bond_order": 0.66, "charge": -0.56, "hydrogen_bonds_accepted": 0, "angle_from_the_leaving_atom": 114}], "highest_filled_eV": -10.519, "lowest_empty_eV": 0.73}, "etchant_with_its_waters": {"molecules": "HF₂⁻ + 2 H₂O", "highest_filled_eV": -11.267, "imaginary_modes_counted_as_real_per_cm": ["16i", "4i"]}}, "mechanism": "associative: the centre takes a new group, and the bond breaks afterwards", "lowest_path_found": [{"point": "the reactants' complex", "molecules": "Si₃H₆NF₃ + HF₂⁻ + 2 H₂O", "free_energy_at_25_C_kJ_per_mol": {"ωB97M-V": 28.4, "PBE0-D3(BJ)": 35.9, "r²SCAN-D4": 25.6, "LC-ωPBE-D3(BJ)": 35.7, "CCSD(T)": 36.9, "ωB97M-V in C-PCM": 35.4}, "energy_without_thermal_terms_by_ωB97M-V_kJ_per_mol": -33.9, "centre": "Si2", "centre's_charge": 2.05, "centre's_neighbours": [{"atoms": "Si2–N5", "group": "N(Si)(Si), which leaves", "length_ang": 1.68, "bond_order": 0.82, "charge": -1.35, "hydrogen_bonds_accepted": 0}, {"atoms": "Si2–F1", "group": "F", "length_ang": 1.593, "bond_order": 0.65, "charge": -0.57, "hydrogen_bonds_accepted": 0, "angle_from_the_leaving_atom": 118}, {"atoms": "Si2–F3", "group": "F", "length_ang": 1.608, "bond_order": 0.62, "charge": -0.58, "hydrogen_bonds_accepted": 0, "angle_from_the_leaving_atom": 107}, {"atoms": "Si2–F4", "group": "F", "length_ang": 1.59, "bond_order": 0.66, "charge": -0.56, "hydrogen_bonds_accepted": 0, "angle_from_the_leaving_atom": 116}], "imaginary_modes_counted_as_real_per_cm": ["11i"]}, {"point": "saddle 1", "what": "Between the two ends of its descents, Si2–F9 forms and H18 moves from F9 to F8.", "unstable_mode_per_cm": "100i", "that_mode_mostly_changes": ["Si2–F9"], "free_energy_at_25_C_kJ_per_mol": {"ωB97M-V": 29.9, "PBE0-D3(BJ)": 39.2, "r²SCAN-D4": 27.3, "LC-ωPBE-D3(BJ)": 38.1, "CCSD(T)": 39.4, "ωB97M-V in C-PCM": 35.8}, "energy_without_thermal_terms_by_ωB97M-V_kJ_per_mol": -34.6, "centre": "Si2", "centre's_charge": 2.04, "centre's_neighbours": [{"atoms": "Si2–N5", "group": "N(Si)(Si), which leaves", "length_ang": 1.684, "bond_order": 0.81, "charge": -1.35, "hydrogen_bonds_accepted": 0}, {"atoms": "Si2–F1", "group": "F", "length_ang": 1.596, "bond_order": 0.65, "charge": -0.57, "hydrogen_bonds_accepted": 0, "angle_from_the_leaving_atom": 119}, {"atoms": "Si2–F3", "group": "F", "length_ang": 1.618, "bond_order": 0.61, "charge": -0.59, "hydrogen_bonds_accepted": 0, "angle_from_the_leaving_atom": 105}, {"atoms": "Si2–F4", "group": "F", "length_ang": 1.593, "bond_order": 0.65, "charge": -0.57, "hydrogen_bonds_accepted": 0, "angle_from_the_leaving_atom": 118}, {"atoms": "Si2–F9", "group": "FH", "length_ang": 2.457, "bond_order": 0.12, "charge": -0.58, "hydrogen_bonds_accepted": 0, "angle_from_the_leaving_atom": 81}], "other_changing_bonds": [{"atoms": "F8–H18", "length_ang": 1.158, "bond_order": 0.39}, {"atoms": "F9–H18", "length_ang": 1.125, "bond_order": 0.42}]}, {"point": "intermediate 1", "what": "an adduct", "molecules": "Si₃H₆NF₄⁻ + HF + 2 H₂O", "free_energy_at_25_C_kJ_per_mol": {"ωB97M-V": -14.0, "PBE0-D3(BJ)": -7.2, "r²SCAN-D4": -15.1, "LC-ωPBE-D3(BJ)": -6.2, "CCSD(T)": -8.5, "ωB97M-V in C-PCM": -15.2}, "energy_without_thermal_terms_by_ωB97M-V_kJ_per_mol": -89.5, "centre": "Si2", "centre's_charge": 1.99, "centre's_neighbours": [{"atoms": "Si2–N5", "group": "N(Si)(Si), which leaves", "length_ang": 1.733, "bond_order": 0.74, "charge": -1.33, "hydrogen_bonds_accepted": 0}, {"atoms": "Si2–F1", "group": "F", "length_ang": 1.695, "bond_order": 0.51, "charge": -0.62, "hydrogen_bonds_accepted": 0, "angle_from_the_leaving_atom": 93}, {"atoms": "Si2–F3", "group": "F", "length_ang": 1.637, "bond_order": 0.6, "charge": -0.6, "hydrogen_bonds_accepted": 0, "angle_from_the_leaving_atom": 123}, {"atoms": "Si2–F4", "group": "F", "length_ang": 1.725, "bond_order": 0.47, "charge": -0.6, "hydrogen_bonds_accepted": 1, "angle_from_the_leaving_atom": 91}, {"atoms": "Si2–F8", "group": "F", "length_ang": 1.65, "bond_order": 0.58, "charge": -0.58, "hydrogen_bonds_accepted": 1, "angle_from_the_leaving_atom": 122}]}, {"point": "saddle 2", "what": "Between the two ends of its descents, Si2–F9 forms and H19 moves from F9 to O10.", "unstable_mode_per_cm": "154i", "that_mode_mostly_changes": ["Si2–F9", "O10–H19", "F9–H19"], "free_energy_at_25_C_kJ_per_mol": {"ωB97M-V": 10.0, "PBE0-D3(BJ)": 24.0, "r²SCAN-D4": 3.4, "LC-ωPBE-D3(BJ)": 22.3, "CCSD(T)": 25.7, "ωB97M-V in C-PCM": 14.1}, "energy_without_thermal_terms_by_ωB97M-V_kJ_per_mol": -68.6, "centre": "Si2", "centre's_charge": 1.96, "centre's_neighbours": [{"atoms": "Si2–N5", "group": "N(Si)(Si), which leaves", "length_ang": 1.777, "bond_order": 0.64, "charge": -1.34, "hydrogen_bonds_accepted": 0}, {"atoms": "Si2–F1", "group": "F", "length_ang": 1.679, "bond_order": 0.54, "charge": -0.64, "hydrogen_bonds_accepted": 0, "angle_from_the_leaving_atom": 100}, {"atoms": "Si2–F3", "group": "F", "length_ang": 1.678, "bond_order": 0.53, "charge": -0.62, "hydrogen_bonds_accepted": 0, "angle_from_the_leaving_atom": 98}, {"atoms": "Si2–F4", "group": "F", "length_ang": 1.708, "bond_order": 0.5, "charge": -0.61, "hydrogen_bonds_accepted": 1, "angle_from_the_leaving_atom": 99}, {"atoms": "Si2–F8", "group": "F", "length_ang": 1.682, "bond_order": 0.52, "charge": -0.62, "hydrogen_bonds_accepted": 0, "angle_from_the_leaving_atom": 97}, {"atoms": "Si2–F9", "group": "FH", "length_ang": 2.194, "bond_order": 0.22, "charge": -0.53, "hydrogen_bonds_accepted": 0, "angle_from_the_leaving_atom": 179}], "other_changing_bonds": [{"atoms": "F9–H19", "length_ang": 1.091, "bond_order": 0.46}, {"atoms": "O10–H19", "length_ang": 1.271, "bond_order": 0.36}], "other_imaginary_modes_counted_as_real_per_cm": ["14i"]}, {"point": "intermediate 2", "what": "an adduct", "molecules": "Si₃H₆NF₅²⁻ + H₃O⁺ + H₂O", "free_energy_at_25_C_kJ_per_mol": {"ωB97M-V": 6.0, "PBE0-D3(BJ)": 20.6, "r²SCAN-D4": -1.9, "LC-ωPBE-D3(BJ)": 17.9, "CCSD(T)": 24.1, "ωB97M-V in C-PCM": 18.1}, "energy_without_thermal_terms_by_ωB97M-V_kJ_per_mol": -83.2, "centre": "Si2", "centre's_charge": 1.95, "centre's_neighbours": [{"atoms": "Si2–N5", "group": "N(Si)(Si), which leaves", "length_ang": 1.824, "bond_order": 0.59, "charge": -1.33, "hydrogen_bonds_accepted": 0}, {"atoms": "Si2–F1", "group": "F", "length_ang": 1.701, "bond_order": 0.5, "charge": -0.63, "hydrogen_bonds_accepted": 0, "angle_from_the_leaving_atom": 93}, {"atoms": "Si2–F3", "group": "F", "length_ang": 1.704, "bond_order": 0.51, "charge": -0.65, "hydrogen_bonds_accepted": 0, "angle_from_the_leaving_atom": 95}, {"atoms": "Si2–F4", "group": "F", "length_ang": 1.707, "bond_order": 0.49, "charge": -0.63, "hydrogen_bonds_accepted": 0, "angle_from_the_leaving_atom": 92}, {"atoms": "Si2–F8", "group": "F", "length_ang": 1.75, "bond_order": 0.45, "charge": -0.62, "hydrogen_bonds_accepted": 1, "angle_from_the_leaving_atom": 93}, {"atoms": "Si2–F9", "group": "F", "length_ang": 1.798, "bond_order": 0.43, "charge": -0.58, "hydrogen_bonds_accepted": 1, "angle_from_the_leaving_atom": 178}]}, {"point": "saddle 3", "what": "Between the two ends of its descents, H20 moves from O10 to O11 and H21 moves from O11 to N5.", "unstable_mode_per_cm": "103i", "that_mode_mostly_changes": ["N5–H21"], "free_energy_at_25_C_kJ_per_mol": {"ωB97M-V": 23.2, "PBE0-D3(BJ)": 37.3, "r²SCAN-D4": 18.0, "LC-ωPBE-D3(BJ)": 32.2, "CCSD(T)": 42.9, "ωB97M-V in C-PCM": 38.6}, "energy_without_thermal_terms_by_ωB97M-V_kJ_per_mol": -63.1, "centre": "Si2", "centre's_charge": 1.95, "centre's_neighbours": [{"atoms": "Si2–N5", "group": "N(Si)(Si), which leaves", "length_ang": 1.851, "bond_order": 0.56, "charge": -1.33, "hydrogen_bonds_accepted": 0}, {"atoms": "Si2–F1", "group": "F", "length_ang": 1.706, "bond_order": 0.49, "charge": -0.66, "hydrogen_bonds_accepted": 0, "angle_from_the_leaving_atom": 92}, {"atoms": "Si2–F3", "group": "F", "length_ang": 1.715, "bond_order": 0.48, "charge": -0.65, "hydrogen_bonds_accepted": 0, "angle_from_the_leaving_atom": 91}, {"atoms": "Si2–F4", "group": "F", "length_ang": 1.714, "bond_order": 0.51, "charge": -0.66, "hydrogen_bonds_accepted": 0, "angle_from_the_leaving_atom": 178}, {"atoms": "Si2–F8", "group": "F", "length_ang": 1.71, "bond_order": 0.49, "charge": -0.64, "hydrogen_bonds_accepted": 0, "angle_from_the_leaving_atom": 92}, {"atoms": "Si2–F9", "group": "F", "length_ang": 1.789, "bond_order": 0.41, "charge": -0.58, "hydrogen_bonds_accepted": 1, "angle_from_the_leaving_atom": 91}], "other_changing_bonds": [{"atoms": "N5–H21", "length_ang": 2.7, "bond_order": 0}, {"atoms": "O10–H20", "length_ang": 1.05, "bond_order": 0.6}, {"atoms": "O11–H20", "length_ang": 1.461, "bond_order": 0.22}]}, {"point": "intermediate 3", "what": "an adduct", "molecules": "Si₃H₇NF₅⁻ + 2 H₂O", "free_energy_at_25_C_kJ_per_mol": {"ωB97M-V": -61.2, "PBE0-D3(BJ)": -43.4, "r²SCAN-D4": -60.7, "LC-ωPBE-D3(BJ)": -50.7, "CCSD(T)": -49.9, "ωB97M-V in C-PCM": -58.4}, "energy_without_thermal_terms_by_ωB97M-V_kJ_per_mol": -148.2, "centre": "Si2", "centre's_charge": 1.98, "centre's_neighbours": [{"atoms": "Si2–N5", "group": "NH(Si)(Si), which leaves", "length_ang": 2.003, "bond_order": 0.4, "charge": -1.1, "hydrogen_bonds_accepted": 0}, {"atoms": "Si2–F1", "group": "F", "length_ang": 1.698, "bond_order": 0.5, "charge": -0.63, "hydrogen_bonds_accepted": 0, "angle_from_the_leaving_atom": 87}, {"atoms": "Si2–F3", "group": "F", "length_ang": 1.713, "bond_order": 0.48, "charge": -0.61, "hydrogen_bonds_accepted": 1, "angle_from_the_leaving_atom": 88}, {"atoms": "Si2–F4", "group": "F", "length_ang": 1.698, "bond_order": 0.5, "charge": -0.63, "hydrogen_bonds_accepted": 0, "angle_from_the_leaving_atom": 88}, {"atoms": "Si2–F8", "group": "F", "length_ang": 1.689, "bond_order": 0.51, "charge": -0.65, "hydrogen_bonds_accepted": 0, "angle_from_the_leaving_atom": 88}, {"atoms": "Si2–F9", "group": "F", "length_ang": 1.679, "bond_order": 0.54, "charge": -0.64, "hydrogen_bonds_accepted": 0, "angle_from_the_leaving_atom": 180}]}, {"point": "saddle 4", "what": "Between the two ends of its descents, Si2–N5 breaks.", "unstable_mode_per_cm": "54i", "that_mode_mostly_changes": ["Si2–N5"], "free_energy_at_25_C_kJ_per_mol": {"ωB97M-V": -47.6, "PBE0-D3(BJ)": -33.8, "r²SCAN-D4": -49.9, "LC-ωPBE-D3(BJ)": -34.1, "CCSD(T)": -43.0, "ωB97M-V in C-PCM": -45.3}, "energy_without_thermal_terms_by_ωB97M-V_kJ_per_mol": -121.9, "centre": "Si2", "centre's_charge": 2.08, "centre's_neighbours": [{"atoms": "Si2–N5", "group": "NH(Si)(Si), which leaves", "length_ang": 3.221, "bond_order": 0.04, "charge": -1.18, "hydrogen_bonds_accepted": 0}, {"atoms": "Si2–F1", "group": "F", "length_ang": 1.692, "bond_order": 0.52, "charge": -0.6, "hydrogen_bonds_accepted": 1, "angle_from_the_leaving_atom": 87}, {"atoms": "Si2–F3", "group": "F", "length_ang": 1.64, "bond_order": 0.59, "charge": -0.6, "hydrogen_bonds_accepted": 0, "angle_from_the_leaving_atom": 71}, {"atoms": "Si2–F4", "group": "F", "length_ang": 1.64, "bond_order": 0.59, "charge": -0.6, "hydrogen_bonds_accepted": 0, "angle_from_the_leaving_atom": 72}, {"atoms": "Si2–F8", "group": "F", "length_ang": 1.668, "bond_order": 0.55, "charge": -0.62, "hydrogen_bonds_accepted": 0, "angle_from_the_leaving_atom": 84}, {"atoms": "Si2–F9", "group": "F", "length_ang": 1.624, "bond_order": 0.6, "charge": -0.6, "hydrogen_bonds_accepted": 0, "angle_from_the_leaving_atom": 179}]}, {"point": "the products' complex", "molecules": "SiH₂OF₅⁻ + Si₂H₇N + H₂O", "free_energy_at_25_C_kJ_per_mol": {"ωB97M-V": -67.7, "PBE0-D3(BJ)": -52.4, "r²SCAN-D4": -72.5, "LC-ωPBE-D3(BJ)": -55.2, "CCSD(T)": -60.4, "ωB97M-V in C-PCM": -66.1}, "energy_without_thermal_terms_by_ωB97M-V_kJ_per_mol": -154.0, "centre": "Si2", "centre's_charge": 2.01, "centre's_neighbours": [{"atoms": "Si2–N5", "group": "NH(Si)(Si), which leaves", "length_ang": 3.938, "bond_order": 0, "charge": -1.18, "hydrogen_bonds_accepted": 1}, {"atoms": "Si2–F1", "group": "F", "length_ang": 1.688, "bond_order": 0.51, "charge": -0.64, "hydrogen_bonds_accepted": 0}, {"atoms": "Si2–F3", "group": "F", "length_ang": 1.707, "bond_order": 0.49, "charge": -0.63, "hydrogen_bonds_accepted": 1}, {"atoms": "Si2–F4", "group": "F", "length_ang": 1.688, "bond_order": 0.52, "charge": -0.65, "hydrogen_bonds_accepted": 0}, {"atoms": "Si2–F8", "group": "F", "length_ang": 1.686, "bond_order": 0.52, "charge": -0.65, "hydrogen_bonds_accepted": 0}, {"atoms": "Si2–F9", "group": "F", "length_ang": 1.676, "bond_order": 0.54, "charge": -0.64, "hydrogen_bonds_accepted": 0}, {"atoms": "Si2–O10", "group": "OH₂", "length_ang": 1.924, "bond_order": 0.37, "charge": -0.7, "hydrogen_bonds_accepted": 0}]}], "barrier": {"at_25_C_kJ_per_mol": {"ωB97M-V": 37.3, "PBE0-D3(BJ)": 44.5, "r²SCAN-D4": 33.1, "LC-ωPBE-D3(BJ)": 38.4, "CCSD(T)": 51.3, "ωB97M-V in C-PCM": 53.8}, "range_over_the_methods_kJ_per_mol": 20.7, "that_range_as_percent_of_ωB97M-V's_barrier": 56, "by_ωB97M-V_it_runs": "from intermediate 1 to saddle 3", "its_parts_by_ωB97M-V_kJ_per_mol": {"energy_in_a_vacuum": 190.3, "the_continuum": -163.9, "zero_point_energy": 0.9, "thermal_enthalpy": -4.9, "minus_T_times_entropy": 14.9}, "the_same_rise_by_the_structures'_B3LYP-D4_kJ_per_mol": 49.1}, "rates": [{"celsius": 25, "barrier_by_ωB97M-V_kJ_per_mol": 37.3, "log10_of_the_rate_per_second_with_1_mol_per_L_of_etchant": {"ωB97M-V": 6.3, "PBE0-D3(BJ)": 5.0, "r²SCAN-D4": 7.0, "LC-ωPBE-D3(BJ)": 6.1, "CCSD(T)": 3.8, "ωB97M-V in C-PCM": 3.4}}, {"celsius": 80, "barrier_by_ωB97M-V_kJ_per_mol": 41.2, "log10_of_the_rate_per_second_with_1_mol_per_L_of_etchant": {"ωB97M-V": 6.8, "PBE0-D3(BJ)": 5.3, "r²SCAN-D4": 7.2, "LC-ωPBE-D3(BJ)": 5.6, "CCSD(T)": 4.5, "ωB97M-V in C-PCM": 4.6}}], "another_path": {"mechanism": "associative: the centre takes a new group, and the bond breaks afterwards", "points": ["the reactants' complex", "saddle 1", "intermediate 1", {"point": "saddle 5", "what": "Between the two ends of its descents, Si2–O10 forms.", "unstable_mode_per_cm": "70i", "that_mode_mostly_changes": ["Si2–O10"], "free_energy_at_25_C_kJ_per_mol": {"ωB97M-V": 9.6, "PBE0-D3(BJ)": 23.0, "r²SCAN-D4": 7.7, "LC-ωPBE-D3(BJ)": 21.4, "CCSD(T)": 19.8, "ωB97M-V in C-PCM": 10.9}, "energy_without_thermal_terms_by_ωB97M-V_kJ_per_mol": -70.0, "centre": "Si2", "centre's_charge": 1.97, "centre's_neighbours": [{"atoms": "Si2–N5", "group": "N(Si)(Si), which leaves", "length_ang": 1.751, "bond_order": 0.68, "charge": -1.34, "hydrogen_bonds_accepted": 0}, {"atoms": "Si2–F1", "group": "F", "length_ang": 1.681, "bond_order": 0.53, "charge": -0.62, "hydrogen_bonds_accepted": 0, "angle_from_the_leaving_atom": 98}, {"atoms": "Si2–F3", "group": "F", "length_ang": 1.716, "bond_order": 0.49, "charge": -0.59, "hydrogen_bonds_accepted": 1, "angle_from_the_leaving_atom": 96}, {"atoms": "Si2–F4", "group": "F", "length_ang": 1.661, "bond_order": 0.56, "charge": -0.62, "hydrogen_bonds_accepted": 0, "angle_from_the_leaving_atom": 107}, {"atoms": "Si2–F9", "group": "F", "length_ang": 1.661, "bond_order": 0.56, "charge": -0.62, "hydrogen_bonds_accepted": 0, "angle_from_the_leaving_atom": 106}, {"atoms": "Si2–O10", "group": "OH₂", "length_ang": 2.694, "bond_order": 0.11, "charge": -0.77, "hydrogen_bonds_accepted": 0, "angle_from_the_leaving_atom": 180}]}, {"point": "intermediate 4", "what": "an adduct", "molecules": "Si₃H₈NOF₄⁻ + HF + H₂O", "free_energy_at_25_C_kJ_per_mol": {"ωB97M-V": 5.1, "PBE0-D3(BJ)": 18.7, "r²SCAN-D4": 2.4, "LC-ωPBE-D3(BJ)": 15.0, "CCSD(T)": 18.6, "ωB97M-V in C-PCM": 7.5}, "energy_without_thermal_terms_by_ωB97M-V_kJ_per_mol": -82.5, "centre": "Si2", "centre's_charge": 1.94, "centre's_neighbours": [{"atoms": "Si2–N5", "group": "N(Si)(Si), which leaves", "length_ang": 1.81, "bond_order": 0.61, "charge": -1.33, "hydrogen_bonds_accepted": 0}, {"atoms": "Si2–F1", "group": "F", "length_ang": 1.69, "bond_order": 0.53, "charge": -0.64, "hydrogen_bonds_accepted": 0, "angle_from_the_leaving_atom": 169}, {"atoms": "Si2–F3", "group": "F", "length_ang": 1.693, "bond_order": 0.5, "charge": -0.62, "hydrogen_bonds_accepted": 0, "angle_from_the_leaving_atom": 91}, {"atoms": "Si2–F4", "group": "F", "length_ang": 1.678, "bond_order": 0.54, "charge": -0.64, "hydrogen_bonds_accepted": 0, "angle_from_the_leaving_atom": 98}, {"atoms": "Si2–F9", "group": "F", "length_ang": 1.733, "bond_order": 0.46, "charge": -0.59, "hydrogen_bonds_accepted": 1, "angle_from_the_leaving_atom": 90}, {"atoms": "Si2–O10", "group": "OH₂", "length_ang": 2.018, "bond_order": 0.32, "charge": -0.69, "hydrogen_bonds_accepted": 0, "angle_from_the_leaving_atom": 87}]}, {"point": "saddle 6", "what": "Between the two ends of its descents, H19 moves from O10 to F8, H21 moves from F8 to O11 and H22 moves from O11 to N5.", "unstable_mode_per_cm": "404i", "that_mode_mostly_changes": ["N5–H22", "O11–H22", "F8–H21"], "free_energy_at_25_C_kJ_per_mol": {"ωB97M-V": 25.2, "PBE0-D3(BJ)": 30.0, "r²SCAN-D4": 10.0, "LC-ωPBE-D3(BJ)": 26.7, "CCSD(T)": 44.1, "ωB97M-V in C-PCM": 29.2}, "energy_without_thermal_terms_by_ωB97M-V_kJ_per_mol": -59.2, "centre": "Si2", "centre's_charge": 1.95, "centre's_neighbours": [{"atoms": "Si2–N5", "group": "N(Si)(Si), which leaves", "length_ang": 1.907, "bond_order": 0.52, "charge": -1.26, "hydrogen_bonds_accepted": 1}, {"atoms": "Si2–F1", "group": "F", "length_ang": 1.694, "bond_order": 0.53, "charge": -0.64, "hydrogen_bonds_accepted": 0, "angle_from_the_leaving_atom": 178}, {"atoms": "Si2–F3", "group": "F", "length_ang": 1.69, "bond_order": 0.51, "charge": -0.62, "hydrogen_bonds_accepted": 0, "angle_from_the_leaving_atom": 91}, {"atoms": "Si2–F4", "group": "F", "length_ang": 1.683, "bond_order": 0.51, "charge": -0.64, "hydrogen_bonds_accepted": 0, "angle_from_the_leaving_atom": 90}, {"atoms": "Si2–F9", "group": "F", "length_ang": 1.698, "bond_order": 0.49, "charge": -0.63, "hydrogen_bonds_accepted": 0, "angle_from_the_leaving_atom": 90}, {"atoms": "Si2–O10", "group": "OH₂", "length_ang": 1.906, "bond_order": 0.39, "charge": -0.7, "hydrogen_bonds_accepted": 0, "angle_from_the_leaving_atom": 91}], "other_changing_bonds": [{"atoms": "N5–H22", "length_ang": 1.477, "bond_order": 0.28}, {"atoms": "F8–H19", "length_ang": 1.459, "bond_order": 0.18}, {"atoms": "F8–H21", "length_ang": 1.284, "bond_order": 0.29}, {"atoms": "O10–H19", "length_ang": 1.026, "bond_order": 0.64}, {"atoms": "O11–H21", "length_ang": 1.096, "bond_order": 0.54}, {"atoms": "O11–H22", "length_ang": 1.107, "bond_order": 0.55}]}, {"point": "intermediate 5", "what": "an adduct", "molecules": "Si₃H₈NOF₄⁻ + HF + H₂O", "free_energy_at_25_C_kJ_per_mol": {"ωB97M-V": -28.4, "PBE0-D3(BJ)": -16.1, "r²SCAN-D4": -31.9, "LC-ωPBE-D3(BJ)": -23.5, "CCSD(T)": -13.6, "ωB97M-V in C-PCM": -28.9}, "energy_without_thermal_terms_by_ωB97M-V_kJ_per_mol": -112.4, "centre": "Si2", "centre's_charge": 1.96, "centre's_neighbours": [{"atoms": "Si2–N5", "group": "NH(Si)(Si), which leaves", "length_ang": 2.028, "bond_order": 0.39, "charge": -1.1, "hydrogen_bonds_accepted": 0}, {"atoms": "Si2–F1", "group": "F", "length_ang": 1.682, "bond_order": 0.51, "charge": -0.64, "hydrogen_bonds_accepted": 0, "angle_from_the_leaving_atom": 87}, {"atoms": "Si2–F3", "group": "F", "length_ang": 1.683, "bond_order": 0.54, "charge": -0.64, "hydrogen_bonds_accepted": 0, "angle_from_the_leaving_atom": 178}, {"atoms": "Si2–F4", "group": "F", "length_ang": 1.699, "bond_order": 0.5, "charge": -0.62, "hydrogen_bonds_accepted": 0, "angle_from_the_leaving_atom": 86}, {"atoms": "Si2–F8", "group": "F", "length_ang": 1.7, "bond_order": 0.49, "charge": -0.63, "hydrogen_bonds_accepted": 0, "angle_from_the_leaving_atom": 87}, {"atoms": "Si2–O11", "group": "OH", "length_ang": 1.774, "bond_order": 0.52, "charge": -0.81, "hydrogen_bonds_accepted": 1, "angle_from_the_leaving_atom": 89}]}, {"point": "saddle 7", "what": "Between the two ends of its descents, Si2–N5 breaks.", "unstable_mode_per_cm": "48i", "that_mode_mostly_changes": ["Si2–N5"], "free_energy_at_25_C_kJ_per_mol": {"ωB97M-V": -21.7, "PBE0-D3(BJ)": -10.5, "r²SCAN-D4": -25.8, "LC-ωPBE-D3(BJ)": -11.7, "CCSD(T)": -12.9, "ωB97M-V in C-PCM": -23.5}, "energy_without_thermal_terms_by_ωB97M-V_kJ_per_mol": -97.7, "centre": "Si2", "centre's_charge": 2.04, "centre's_neighbours": [{"atoms": "Si2–N5", "group": "NH(Si)(Si), which leaves", "length_ang": 2.999, "bond_order": 0.06, "charge": -1.18, "hydrogen_bonds_accepted": 0}, {"atoms": "Si2–F1", "group": "F", "length_ang": 1.664, "bond_order": 0.55, "charge": -0.63, "hydrogen_bonds_accepted": 0, "angle_from_the_leaving_atom": 82}, {"atoms": "Si2–F3", "group": "F", "length_ang": 1.632, "bond_order": 0.59, "charge": -0.61, "hydrogen_bonds_accepted": 0, "angle_from_the_leaving_atom": 177}, {"atoms": "Si2–F4", "group": "F", "length_ang": 1.655, "bond_order": 0.57, "charge": -0.6, "hydrogen_bonds_accepted": 0, "angle_from_the_leaving_atom": 76}, {"atoms": "Si2–F8", "group": "F", "length_ang": 1.675, "bond_order": 0.54, "charge": -0.62, "hydrogen_bonds_accepted": 0, "angle_from_the_leaving_atom": 82}, {"atoms": "Si2–O11", "group": "OH", "length_ang": 1.714, "bond_order": 0.61, "charge": -0.82, "hydrogen_bonds_accepted": 1, "angle_from_the_leaving_atom": 78}]}, "the products' complex"], "barrier_at_25_C_kJ_per_mol": {"ωB97M-V": 39.2, "PBE0-D3(BJ)": 39.2, "r²SCAN-D4": 27.3, "LC-ωPBE-D3(BJ)": 38.1, "CCSD(T)": 52.6, "ωB97M-V in C-PCM": 44.4}}, "net_reaction": {"about": "That bond's reaction with the neutral reagent, between separate molecules in the continuum with no explicit water, each at 1 mol/L but for water, which is pure. Against eight measured equilibria, ωB97M-V's net reactions are 28 kJ/mol (109%) too favourable for the four in which HF replaces a borate's OH, and 6 (47%) off on average for the rest. Against the NBS tables (Wagman et al., J. Phys. Chem. Ref. Data 11, Suppl. 2, 1982), ωB97M-V in SMD hydrates a lone HF 14 kJ/mol (43%) too weakly, and a water 4 kJ/mol (16%) too strongly, which by itself makes the side with HF too high.", "smiles": "F + F[Si](F)(F)N([SiH3])[SiH3] >> F[Si](F)(F)F + [SiH3]N[SiH3]", "free_energy_at_25_C_kJ_per_mol": {"ωB97M-V": -50.0, "PBE0-D3(BJ)": -47.3, "r²SCAN-D4": -57.0, "LC-ωPBE-D3(BJ)": -43.2, "CCSD(T)": -53.4, "ωB97M-V in C-PCM": -51.4}, "energy_without_thermal_terms_by_ωB97M-V_kJ_per_mol": -40.1}, "other_saddles_or_held_points": {"about": "These are the structures' own B3LYP-D4 energies, with no thermal terms, above the reactants' complex. None is on the paths above.", "list": [{"between": ["intermediate 5", "an adduct"], "is_a_saddle": true, "energy_kJ_per_mol": -9.9, "changing_bonds_ang": ["Si–O 3.11"]}, {"between": ["an adduct", "an adduct"], "is_a_saddle": true, "energy_kJ_per_mol": -5.2, "changing_bonds_ang": ["N–H 1.33", "F–H 1.44", "O–H 1.20", "O–H 1.03"]}, {"between": ["intermediate 5", "intermediate 1"], "is_a_saddle": true, "energy_kJ_per_mol": -2.7, "changing_bonds_ang": ["Si–O 2.94", "N–H 1.61", "F–H 1.00"]}, {"between": ["intermediate 5", "an adduct"], "is_a_saddle": true, "energy_kJ_per_mol": -1.0, "changing_bonds_ang": ["Si–F 2.71", "F–H 1.22", "F–H 1.08"]}, {"between": ["intermediate 4", "an adduct"], "is_a_saddle": true, "energy_kJ_per_mol": 3.6, "changing_bonds_ang": ["Si–F 2.22", "F–H 1.23", "F–H 1.10", "O–H 1.13", "O–H 1.25"]}, {"between": ["intermediate 1", "a side reaction's product"], "is_a_saddle": true, "energy_kJ_per_mol": 5.3, "changing_bonds_ang": ["Si–F 2.52", "F–H 2.02"]}, {"between": ["an adduct", "a side reaction's product"], "is_a_saddle": true, "energy_kJ_per_mol": 6.7, "changing_bonds_ang": ["Si–F 2.66"]}]}, "starts_in_the_search": 9199, "series": ["Si–N(SiH₃)₂, with NH₂ or F on the centre, in which what changes is the number of F groups on the centre", "SiF₃ bound to N, in which what changes is the group that leaves", "SiF₃ bound to SiH₃ through a bridge, in which what changes is the bridge", "SiF₃–N(SiH₃)₂ with each etchant"], "structures_ang": {"the separate cluster": ["F -1.927 -1.935 0.408", "Si -1.650 -0.385 0.175", "F -2.467 0.034 -1.125", "F -2.358 0.335 1.406", "N -0.030 0.000 -0.006", "Si 1.137 -0.373 1.275", "Si 0.601 0.782 -1.466", "H 1.771 0.876 1.752", "H 2.174 -1.291 0.753", "H 0.373 -1.018 2.368", "H 2.046 0.982 -1.212", "H 0.401 -0.089 -2.646", "H -0.073 2.082 -1.682"], "the reactants' complex": ["F 0.833 1.611 2.037", "Si 1.695 0.355 1.572", "F 2.054 -0.323 2.985", "F 3.105 0.868 1.044", "N 0.944 -0.816 0.629", "Si 1.140 -1.003 -1.118", "Si -0.084 -2.041 1.387", "F -1.004 2.373 -0.728", "F 1.209 1.769 -0.641", "O -2.177 1.363 -2.928", "O -2.382 0.757 0.924", "H 0.035 -0.393 -1.884", "H 2.459 -0.516 -1.563", "H 1.073 -2.472 -1.340", "H -0.583 -1.513 2.674", "H 0.675 -3.293 1.618", "H -1.211 -2.318 0.467", "H 0.175 2.060 -0.681", "H -1.736 1.733 -2.129", "H -1.771 0.490 -3.040", "H -2.575 -0.032 0.398", "H -1.874 1.341 0.315"], "saddle 1": ["F 0.381 1.323 1.619", "Si 1.393 0.127 1.311", "F 1.521 -0.504 2.795", "F 2.867 0.689 1.089", "N 0.891 -1.149 0.333", "Si 1.330 -1.345 -1.364", "Si -0.093 -2.446 1.018", "F -0.870 1.999 -1.310", "F 1.257 1.324 -0.830", "O -2.493 -0.015 -0.465", "O -1.700 3.758 0.585", "H 0.325 -0.788 -2.294", "H 2.684 -0.826 -1.640", "H 1.350 -2.818 -1.570", "H -0.899 -1.906 2.135", "H 0.752 -3.562 1.506", "H -0.985 -2.948 -0.052", "H 0.211 1.661 -1.071", "H -1.898 0.694 -0.794", "H -2.291 -0.779 -1.024", "H -1.417 3.142 -0.126", "H -2.314 4.368 0.150"], "intermediate 1": ["F -2.392 -0.076 0.308", "Si -0.712 -0.108 0.080", "F -0.927 0.250 -1.503", "F 0.991 -0.017 -0.179", "N -0.580 -1.729 0.677", "Si 0.999 -2.469 0.847", "Si -2.040 -2.596 1.109", "F -0.576 1.207 1.067", "F 1.749 2.431 -3.651", "O 2.021 2.302 -1.234", "O 0.196 3.783 0.158", "H 1.691 -2.660 -0.451", "H 0.798 -3.813 1.441", "H 1.886 -1.712 1.764", "H -1.640 -3.968 1.510", "H -2.753 -1.991 2.260", "H -2.981 -2.729 -0.030", "H -0.226 3.000 0.559", "H 1.847 2.372 -2.650", "H 1.751 1.419 -0.905", "H 1.393 2.924 -0.783", "H -0.494 4.180 -0.396"], "saddle 2": ["F -2.041 0.619 -1.188", "Si -0.541 0.025 -0.724", "F -0.418 -0.760 -2.202", "F 1.151 -0.134 -0.558", "N -1.041 -1.375 0.248", "Si -1.416 -2.858 -0.558", "Si -1.109 -1.213 1.968", "F -0.500 1.150 0.525", "F 0.108 1.752 -1.913", "O 1.568 3.282 -0.862", "O 2.645 1.615 0.869", "H -2.467 -2.696 -1.597", "H -1.930 -3.833 0.439", "H -0.238 -3.486 -1.214", "H -2.157 -0.263 2.429", "H -1.428 -2.537 2.564", "H 0.183 -0.768 2.555", "H 3.586 1.426 0.730", "H 0.765 2.468 -1.418", "H 2.049 2.751 -0.154", "H 1.066 3.970 -0.395", "H 2.163 0.864 0.456"], "intermediate 2": ["F -2.022 0.152 -1.252", "Si -0.377 -0.060 -0.873", "F -0.137 -0.941 -2.312", "F 1.295 -0.116 -0.533", "N -0.712 -1.530 0.154", "Si 0.570 -2.189 1.089", "Si -2.302 -2.182 0.168", "F -0.577 1.036 0.477", "F -0.040 1.416 -1.843", "O 1.712 3.023 -1.124", "O 1.338 2.629 1.293", "H 1.681 -2.773 0.286", "H 0.042 -3.304 1.926", "H 1.185 -1.220 2.039", "H -2.810 -2.551 -1.182", "H -2.310 -3.438 0.970", "H -3.326 -1.295 0.789", "H 2.071 2.152 1.715", "H 0.998 2.376 -1.485", "H 1.455 3.927 -1.379", "H 1.638 2.933 -0.059", "H 0.627 1.955 1.136"], "saddle 3": ["F -1.339 -0.118 -1.831", "Si 0.078 -1.049 -1.637", "F 1.415 -2.097 -1.403", "F -0.564 -2.192 -2.742", "N 0.762 0.144 -0.399", "Si 1.731 -0.445 0.896", "Si 0.971 1.782 -0.883", "F 0.851 -0.243 -2.932", "F -0.768 -1.961 -0.351", "O -2.180 -1.032 1.430", "O -1.641 1.400 1.743", "H 1.144 -1.628 1.573", "H 3.133 -0.801 0.530", "H 1.856 0.630 1.925", "H 0.866 2.659 0.326", "H 2.303 2.090 -1.482", "H -0.060 2.255 -1.835", "H -1.575 -1.405 0.678", "H -1.955 -1.500 2.255", "H -1.962 -0.014 1.563", "H -0.790 1.558 1.299", "H -2.278 1.968 1.277"], "intermediate 3": ["F 0.300 -2.336 -1.274", "Si 0.914 -1.512 0.078", "F -0.583 -1.744 0.878", "F 2.350 -1.187 -0.768", "N 0.149 0.161 -0.716", "Si -1.259 -0.117 -1.805", "Si 1.403 1.249 -1.421", "F 1.447 -0.569 1.374", "F 1.544 -2.921 0.737", "O -1.594 -0.272 2.911", "O -0.957 1.900 1.345", "H -0.759 -0.536 -3.129", "H -2.201 -1.084 -1.221", "H -1.935 1.196 -1.944", "H 1.916 0.671 -2.676", "H 2.456 1.529 -0.430", "H 0.699 2.516 -1.742", "H -1.182 1.206 2.010", "H -1.054 -0.379 3.708", "H -1.195 -0.880 2.251", "H -0.229 0.707 0.092", "H -0.230 2.402 1.743"], "saddle 4": ["F 0.385 -0.249 2.400", "Si -0.852 0.833 1.998", "F -1.670 -0.435 1.354", "F 0.308 1.942 1.660", "N 0.060 0.440 -1.066", "Si -1.158 1.376 -1.862", "Si 1.751 0.794 -0.988", "F -1.988 1.865 1.346", "F -1.333 1.032 3.537", "O 1.168 -2.597 1.210", "O -0.472 -2.564 -1.013", "H -1.065 1.318 -3.350", "H -1.013 2.800 -1.475", "H -2.498 0.867 -1.487", "H 1.916 2.268 -0.966", "H 2.501 0.276 -2.168", "H 2.370 0.190 0.215", "H -1.370 -2.726 -0.688", "H 0.935 -1.751 1.644", "H -0.165 -0.565 -1.016", "H 2.089 -2.484 0.928", "H 0.100 -2.633 -0.211"], "the products' complex": ["F -1.131 1.494 0.489", "Si -1.738 1.594 -1.082", "F -0.357 0.761 -1.642", "F -2.422 1.469 -2.621", "N 1.352 -0.293 0.465", "Si 2.618 -1.230 -0.267", "Si 1.406 0.494 2.016", "F -3.157 2.295 -0.499", "F -1.032 3.083 -1.388", "O -2.537 -0.120 -0.729", "O -1.072 -1.845 0.572", "H 3.740 -0.404 -0.791", "H 2.046 -1.998 -1.399", "H 3.167 -2.159 0.750", "H 2.558 -0.088 2.750", "H 1.607 1.960 1.899", "H 0.175 0.246 2.804", "H -0.174 -1.433 0.589", "H -1.969 -0.806 -0.242", "H -0.962 -2.673 0.079", "H -2.884 -0.551 -1.527", "H 0.768 0.202 -0.225"], "saddle 5": ["F -1.922 0.903 1.111", "Si -0.406 0.411 0.577", "F 1.179 0.318 -0.073", "F 0.264 1.178 1.889", "N -0.540 -1.283 1.002", "Si -1.885 -1.797 1.974", "Si 0.665 -2.400 0.437", "F 0.850 3.083 -2.711", "F -0.951 0.545 -0.987", "O -0.183 3.011 -0.087", "O 1.823 0.862 -2.611", "H -1.675 -3.218 2.352", "H -3.185 -1.714 1.259", "H -2.002 -1.012 3.229", "H 1.989 -2.204 1.081", "H 0.214 -3.778 0.756", "H 0.855 -2.319 -1.034", "H 1.255 2.153 -2.713", "H 0.167 3.099 -0.995", "H 0.519 3.365 0.480", "H 1.394 0.247 -3.227", "H 1.575 0.552 -1.709"], "intermediate 4": ["F -2.396 0.538 -0.293", "Si -0.889 0.631 0.464", "F -1.615 0.218 1.937", "F -1.035 2.281 0.733", "N 0.766 0.409 1.164", "Si 2.149 0.796 0.203", "Si 0.907 -0.072 2.818", "F -1.959 -2.088 -2.310", "F -0.191 0.888 -1.101", "O -0.866 -1.343 0.049", "O -1.296 -0.016 -3.339", "H 3.365 0.703 1.056", "H 2.368 -0.137 -0.935", "H 2.127 2.178 -0.346", "H 2.352 -0.203 3.152", "H 0.293 -1.396 3.104", "H 0.342 0.905 3.788", "H -0.850 0.425 -2.576", "H -1.302 -1.645 -0.784", "H 0.031 -1.713 0.049", "H -1.686 -1.232 -2.811", "H -0.614 -0.129 -4.021"], "saddle 6": ["F 0.304 -0.050 -3.301", "Si 0.447 -0.033 -1.613", "F 2.063 0.448 -1.735", "F -0.143 1.543 -1.566", "N 0.560 -0.041 0.290", "Si 0.407 -1.610 1.074", "Si 1.880 0.937 0.933", "F -3.120 0.783 -0.425", "F 0.815 -1.690 -1.638", "O -1.378 -0.583 -1.553", "O -1.433 1.366 1.139", "H 0.198 -1.367 2.527", "H -0.773 -2.346 0.569", "H 1.620 -2.454 0.944", "H 1.882 2.295 0.352", "H 3.212 0.305 0.774", "H 1.645 1.073 2.398", "H -1.669 1.092 2.042", "H -2.116 -0.025 -1.111", "H -1.544 -1.520 -1.365", "H -2.271 1.134 0.472", "H -0.586 0.743 0.793"], "intermediate 5": ["F 1.337 1.625 0.485", "Si -0.345 1.589 0.494", "F -0.474 3.263 0.604", "F -0.374 1.437 2.186", "N -0.205 -0.434 0.445", "Si -1.661 -1.258 -0.216", "Si 0.391 -1.138 1.992", "F -2.033 1.398 0.433", "F 1.464 1.080 -2.747", "O 1.911 -1.234 -1.409", "O -0.302 1.617 -1.279", "H -2.721 -1.265 0.809", "H -2.088 -0.619 -1.474", "H -1.259 -2.658 -0.498", "H 1.600 -0.437 2.455", "H 0.746 -2.547 1.685", "H -0.698 -1.140 2.987", "H 0.558 -0.635 -0.238", "H 1.886 -0.422 -1.962", "H 2.763 -1.198 -0.950", "H 0.664 1.337 -2.080", "H -1.161 1.637 -1.721"], "saddle 7": ["F 1.305 1.875 0.374", "Si -0.352 2.020 0.437", "F -0.433 3.647 0.521", "F -0.296 1.603 2.038", "N -0.215 -0.976 0.420", "Si -1.756 -1.471 -0.204", "Si 0.403 -1.392 1.989", "F -1.999 1.715 0.465", "F 1.461 1.196 -2.736", "O 2.190 -1.144 -1.453", "O -0.361 1.677 -1.242", "H -2.774 -1.284 0.858", "H -2.108 -0.677 -1.404", "H -1.783 -2.907 -0.604", "H 1.618 -0.599 2.286", "H 0.786 -2.831 2.083", "H -0.650 -1.154 3.003", "H 0.532 -0.968 -0.291", "H 2.041 -0.313 -1.948", "H 2.929 -0.944 -0.859", "H 0.693 1.417 -2.100", "H -1.231 1.510 -1.634"]}, "run_times": ["search by a learned potential (OrbMol-v2) plus a model of solvation, 3 runs (9 to 22 atoms): 105 to 1,198 s each on 16 vCPUs (AMD EPYC).", "convergence of saddles, with the descents to their ends, by B3LYP-D4 in C-PCM water, in PySCF, 13 runs (22 atoms): 278 to 1,143 s each on 8 vCPUs (AMD EPYC, Intel Xeon).", "relaxation of the lowest candidates by B3LYP-D4 in C-PCM water, in PySCF, 7 runs (22 atoms): 264 to 404 s each on 8 vCPUs (AMD EPYC, Intel Xeon).", "vibrations by B3LYP-D4 in C-PCM water, in PySCF, 15 runs (13 to 22 atoms): 154 to 809 s each on 16 vCPUs (AMD EPYC, Intel Xeon).", "def2-TZVPD single points in PySCF, in four functionals in SMD water, and in ωB97M-V also in C-PCM and a vacuum, 23 runs (2 to 22 atoms): 11 to 848 s each on 4 vCPUs (AMD EPYC, Intel Xeon).", "relaxation of the lowest candidates by B3LYP-D4 in C-PCM water, in PySCF, 5 runs (2 to 13 atoms): 12 to 225 s each on 4 vCPUs (AMD EPYC, Intel Xeon).", "vibrations by B3LYP-D4 in C-PCM water, in PySCF, 4 runs (2 to 10 atoms): 7 to 95 s each on 4 vCPUs (AMD EPYC).", "search by a learned potential (OrbMol-v2) plus a model of solvation, 3 runs (2 to 10 atoms): 11 to 133 s each on 4 vCPUs (AMD EPYC, Intel Xeon)."]}